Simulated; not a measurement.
{"formula": "PtCu5Au6", "space_group": "Immm", "property": "optical response and colour of a metal", "method": {"name": "r²SCAN", "program": "dft", "known_error": "In our tests on 21 metals, its reflectance near 633 nm missed the measured one by 4 percentage points in the median, but by 19 to 28 in copper, TiN and AuAl₂, and in an earlier test by 38 in VN."}, "notes": ["The spectrum is that of independent particles, without local fields or spin–orbit coupling. The free electrons' damping isn't calculated, but taken as 0.1 eV. The transitions between bands are smeared by 0.1 eV, and their lifetimes, which would smooth peaks and dips, are left out.", "A reflectance is a flat surface's at normal incidence, and the colour is that of its mirror reflection in daylight. They and ε are means over polarisations. The film is free-standing and has that mean ε, and the sunlight is AM1.5G. The sphere is far smaller than the wavelength, and a value for a range is a mean over photon energy.", "r²SCAN puts the filled d bands of Cu and Au too high, so any transitions from them begin too low, in a true metal by some tenths of an eV.", "The lowest plasmon is taken as the first energy at which ε₁ rises through zero with an ε₂ under 2, or under 5 if that zero is sharp."], "values": {"unscreened_plasma_energy_of_free_electrons_eV": 6.99, "least_unscreened_plasma_energy_over_polarisations_eV": 6.85, "polarisation_of_plasmon_and_onset": "none, as they are those of the mean ε", "lowest_plasmon_eV": null, "interband_onset_eV": null, "reflectance_percent": {"450 nm": 52, "550 nm": 62, "633 nm": 66, "650 nm": 67}, "permittivity_at_633_nm": {"ε1": -9.9, "ε2": 12}, "interband_ε2": {"0.5 eV": 78, "0.75 eV": 32, "1 eV": 14, "1.25 eV": 10, "1.5 eV": 11, "2 eV": 11, "3 eV": 8.0, "5 eV": 5.0}, "plasmonic_quality_−ε1/ε2_at_633_nm": 0.83, "colour_CIELAB": {"L*": 83, "a*": 0, "b*": 9, "C*": 9}, "sunlight_absorbed_by_an_opaque_piece_percent": 27, "daylight_through_a_10_nm_film_percent": 35, "width_of_hyperbolic_range_eV": 0.0, "absorption_of_a_small_sphere_in_water_um2_per_um3": {"400 to 700 nm": 26, "700 to 1350 nm": 3.6}, "mean_interband_ε2_from_800_to_2500_nm": 24}, "structure": {"cell": {"a": 4.061, "b": 7.302, "c": 12.037}, "sites": [["Pt", "2a", 0, 0, 0], ["Cu", "2d", 0.5, 0, 0.5], ["Cu", "4i", 0, 0, 0.3269], ["Cu", "4j", 0.5, 0, 0.159], ["Au", "4h", 0, 0.2325, 0.5], ["Au", "8l", 0, 0.2616, 0.1693]], "relaxed_in": "r²SCAN", "starting_structure": "a calculated one from the Alexandria database"}, "ground_state": {"method": "r²SCAN", "program": "dft", "energy_above_hull_meV_per_atom": 28, "magnetic_order": "none"}, "notes_on_the_results": {"notes": ["The free electrons' plasma energy is 6.99 eV (7.0 along a, 6.8 along b and 7.1 along c). The mean ε₁ first rises through zero at 5.89 eV, but with an ε₂ of 4.4 that is too damped to count as a plasmon. With such a loss a zero counts only if its width is under a fifth of its energy, and this one's width is more than that energy. The mean ε has no plasmon up to 24 eV.", "The mean ε₂ of the transitions between bands is already over 1 at 0.3 eV, the lowest energy that is looked at, so no onset is given.", "At 633 nm, depending on the polarisation, it reflects 68% along a, 65% along b and 65% along c, a contrast of 3 points.", "The absorption of a small sphere of it in water has no strong, clear peak between 0.5 and 5 eV, but rises to 80 μm² per μm³ by 5 eV. The sphere's plasmon needs ε₁ near −3.5 and a small ε₂.", "From 5.85 eV to 5.99 eV, ε₁ is negative for one polarisation and positive for another, and that is the widest of several such stretches. But to count as hyperbolic it has to be larger in size than ε₂ in both, and no such range is 0.05 eV wide. Within that stretch it comes nearest at 5.88 eV, where ε is −0.02 + 4.4i along a, 0.06 + 4.3i along b and −0.07 + 4.5i along c."]}, "run_times": {"this_property": ["r²SCAN single point with independent-particle optics (12 atoms, 324 k-points, 162-point k-mesh for the optics, 177 bands, k·p interpolation between the k-points): 3.0 min on 4 vCPUs (Intel Xeon)."]}}